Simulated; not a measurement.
{"formula": "TaGe2", "space_group": "P6_422", "property": "orbital make-up of the electronic states", "method": {"name": "r²SCAN, with Löwdin's projections of the states", "program": "our DFT code", "known_error": "In our tests on 61 crystals, our DFT code and VASP agreed within 0.05 eV on a centre and 1 point on a share nine times in ten, but another choice of orbitals often changes a share by 10 to 60% of itself, and typically moves a centre by 0.1 eV, or by 0.3 for an early metal's d and 0.7 for a metal's p."}, "notes": ["Our DFT code projects the states on free atoms' orbitals, made orthogonal by Löwdin's method, and our own script averages over energy, so counts and shares are approximate.", "A shell's centre is the mean energy of the middle 80% of its filled states, over all its element's atoms, and its marks are the means around their 10% and 90% points. Its count includes its share of the bonds, so a formally empty shell has one too.", "Energies are from the Fermi level, and states are counted down to −17 eV. A shell may have gaps between its marks, so its centre is a mean and needn't be a level. Weight in a distant band can pull a mark far out, and the centre too.", "Densities of states are of both spins, and are converged to about 5%, except beside narrow peaks and in dips. Those at the Fermi level are averaged over about 0.1 eV, so beside a steep edge they take in its tail.", "The rest of the states lies in shells that aren't named, such as most elements' outer s, or in no orbital, as between the atoms. Most metals' empty p shells aren't projected on, so their neighbours' counts and shares take in part of that weight.", "These states are calculated without spin–orbit coupling, which would split Ta 5d."], "structure": {"cell": {"a": 4.97, "c": 6.744}, "sites": [["Ta", "3c", 0.5, 0, 0], ["Ge", "6i", 0.1636, 0.3272, 0]], "relaxed_in": "r²SCAN", "starting_structure": "a calculated one from the Alexandria database"}, "values": {"filled_shells": {"Ta 5d": {"electrons_per_atom": 4.2, "centre_eV": -2.91, "lower_mark_eV": -7.7, "upper_mark_eV": -0.8}, "Ge 4s": {"electrons_per_atom": 1.3, "centre_eV": -9.07, "lower_mark_eV": -12.6, "upper_mark_eV": -3.6}, "Ge 4p": {"electrons_per_atom": 2.7, "centre_eV": -4.37, "lower_mark_eV": -10.0, "upper_mark_eV": -1.6}}, "states_at_the_fermi_level_per_eV_per_atom": 0.39, "mean_states_per_eV_per_atom_in_ranges_from_the_fermi_level": {"−1.5 to 0 eV": 0.3, "−0.3 to 0 eV": 0.37, "0 to 0.3 eV": 0.29, "0 to 1.5 eV": 0.34}, "shares_at_the_fermi_level_percent": {"Ta 5d": 64, "Ge 4p": 26, "Ge 4s": 6, "the rest": 4}, "states_at_the_fermi_level_per_eV_per_atom_of_its_element": {"Ta 5d": 0.75, "Ge 4s": 0.037, "Ge 4p": 0.15}}, "ground_state": {"method": "r²SCAN", "program": "our DFT code", "energy_above_hull_meV_per_atom": 26, "magnetic_order": "none"}, "notes_on_the_results": {"notes": ["Within 1.5 eV of the Fermi level the density of states, per eV and atom and averaged over about 0.1 eV, is highest (0.58) at +1.00 eV. It stays above half of that from +0.73 to +1.33 eV. Within 1.5 eV of the Fermi level it is lowest (0.16) at −0.45 eV."]}, "run_times": {"this_property": ["Our DFT code, r²SCAN single point with density of states (9 atoms, 384 k-points, 2,250-point k-mesh for the density of states): 59 s on 4 vCPUs (AMD EPYC)."]}}